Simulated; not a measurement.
{"subject": "Segregation of O as an interstitial to the coincidence interface of Al3Sc(111) with Si-terminated 3C-SiC(111)", "series": ["Guests as interstitials at the coincidence interface of Al3Sc(111) with Si-terminated 3C-SiC(111), in which the guest changes", "O as an interstitial at the interfaces of Al3Sc (L12), in which the other material or the faces that meet changes"], "method": "Plane-wave PAW r²SCAN, at a cutoff of 540 eV, with no spin–orbit coupling, zero-point energy or entropy. The periodic cell has 200 sites and one guest for every 1.16 nm² of the interface, 11.6 Å from its images. Its size is fixed, and its second interface, whose atoms are held, is 14.0 Å away across the Al3Sc. The learned potential PET-MAD proposed forms at the interface from 66 starts. r²SCAN relaxed 6 of those forms, mostly the likeliest to be lowest. The perfect crystal, in a cell of 108 sites, was searched likewise. Throughout, the perfect crystal included, the guest is an added atom. It may prefer another sort of site, which isn't compared here. A guest beside a vacancy wasn't tried, and a large one may lie lower there. Nor was it tried on the sites of the SiC or inside that, where it may lie lower. Relaxations ran to 0.015 eV/Å, looser than the program's default, on 4 k-points with a Gaussian smearing of 0.25 eV. Each energy is a single point on 20 k-points, at a smearing of 0.15 eV, with a search for lower electronic states, extrapolated to no smearing. In those the program solves a few k-points and interpolates to the rest, which isn't its default, and the search's trials take a coarser mesh. The other cells' meshes are about as dense. The other methods are such single points on r²SCAN's lowest structures, scaled to their own volume of Al3Sc: PBEsol (510 eV, lengths × 0.9961) and RPBE (510 eV, lengths × 1.0128). Neighbours are an element's atoms up to 1.25 times as far as its nearest. A segregation energy is a form's energy less that of the guest's lowest form in the perfect crystal, so a negative one means that the interface binds it. Whether the guest would dissolve or precipitate isn't tested.", "known_errors": "In our tests on 6 cases at interfaces, twice the area moved the lowest segregation energy by 0.04 eV on average (8% of the mean size, and at most 0.11 eV), and the change in the work of separation by 0.07 eV on average (8% of the mean size, and at most 0.18 eV). Harder searches on other potentials found a form over 0.05 eV lower, in the bulk or at the interface, in none of 20 random cases, and on the faces in 4 of 20. None of those tests had a compound wire or SiO2. An added guest in a conducting compound has many forms. ", "lab_check": "Too few measurements could be compared to pass or fail our segregation energies at interfaces. Against the only one, a loosely measured enthalpy at Al's interface with Al₂O₃, r²SCAN bound the guest too weakly, by 57% of the measured size.", "clean_interface": {"method": "r²SCAN", "surface_cells_of_wire_and_partner": [4, 13], "angle_between_their_shortest_lattice_vectors_deg": 13.9, "wire_strain_percent": 0, "partner_principal_strains_percent": [4.1, 4.1], "wire_thickness_A": 14.0, "partner_thickness_A": 10.4, "wire_atoms_in_a_full_layer": 16, "wire_atoms_added_at_the_interface": 0, "wires_outer_layers": [{"atoms": 16, "spacing_from_the_partners_first_layer_A": 2.46}], "pairs_across_the_interface": {"Al-C": {"shortest_A": 3.12}, "Al-Si": {"shortest_A": 2.53, "within_2.78_A": {"pairs_per_nm2": 7.8, "mean_A": 2.61}}, "Sc-C": {"shortest_A": 3.06}, "Sc-Si": {"shortest_A": 2.69, "within_3.37_A": {"pairs_per_nm2": 6.1, "mean_A": 2.88}}}, "work_of_separation_J_m2": 2.43, "work_of_parting_one_layer_within_the_wire_J_m2": 2.27, "found_by": "learned potentials' searches over translations and the number of the wire's formula units, with the lowest forms relaxed in r²SCAN. The orientation and termination were chosen, and the interface was kept sharp."}, "in_the_perfect_crystal": [{"form": "interstitial", "r²SCAN": {"nearest_site_of_the_clean_cell_A": 1.7, "guest_to_neighbours_A": {"Al": [1.82, 1.82, 1.82], "Sc": [2.12]}, "guest_Voronoi_volume_A3": 10.5, "largest_move_of_the_host_A": 0.13, "guest_Bader_charge_e": -1.87}}, {"form": "interstitial", "r²SCAN": {"nearest_site_of_the_clean_cell_A": 1.53, "guest_to_neighbours_A": {"Al": [1.76, 1.76], "Sc": [2.21, 2.21]}, "guest_Voronoi_volume_A3": 10.5, "largest_move_of_the_host_A": 0.24, "guest_Bader_charge_e": -1.8, "above_the_lowest_eV": 0.36}}], "at_the_interface": [{"form": "interstitial, 0.3 Å from the plane", "such_places_per_nm2": 2.59, "r²SCAN": {"nearest_site_of_the_clean_cell_A": 1.56, "guest_to_neighbours_A": {"Si": [1.72], "Al": [1.87, 2.01], "Sc": [2.17]}, "guest_Voronoi_volume_A3": 11.2, "largest_move_of_the_host_A": 0.24, "guest_Bader_charge_e": -1.81, "segregation_energy_eV": -1.54}}, {"form": "interstitial, 0.3 Å from the plane", "such_places_per_nm2": 2.59, "r²SCAN": {"nearest_site_of_the_clean_cell_A": 1.53, "guest_to_neighbours_A": {"Si": [1.71], "Al": [1.9, 2.01], "Sc": [2.17]}, "guest_Voronoi_volume_A3": 11.2, "largest_move_of_the_host_A": 0.33, "guest_Bader_charge_e": -1.8, "segregation_energy_eV": -1.47}}, {"form": "interstitial, 0.3 Å from the plane", "such_places_per_nm2": 2.59, "r²SCAN": {"nearest_site_of_the_clean_cell_A": 1.4, "guest_to_neighbours_A": {"Si": [1.72], "Al": [1.85, 1.95], "Sc": [2.36]}, "guest_Voronoi_volume_A3": 11.1, "largest_move_of_the_host_A": 0.46, "guest_Bader_charge_e": -1.82, "segregation_energy_eV": -1.39}}, {"form": "interstitial, 0.3 Å from the plane", "such_places_per_nm2": 2.59, "r²SCAN": {"nearest_site_of_the_clean_cell_A": 1.46, "guest_to_neighbours_A": {"Si": [1.74], "Al": [1.83, 1.93]}, "guest_Voronoi_volume_A3": 11.2, "largest_move_of_the_host_A": 0.37, "guest_Bader_charge_e": -1.83, "segregation_energy_eV": -1.13}}, {"form": "interstitial, 1.7 Å from the plane", "such_places_per_nm2": 2.59, "r²SCAN": {"nearest_site_of_the_clean_cell_A": 1.62, "guest_to_neighbours_A": {"Al": [1.82, 1.83, 1.89], "Sc": [2.14]}, "guest_Voronoi_volume_A3": 10.8, "largest_move_of_the_host_A": 0.21, "guest_Bader_charge_e": -1.84, "segregation_energy_eV": -0.79}}, {"form": "interstitial, 0.3 Å from the plane", "such_places_per_nm2": 2.59, "r²SCAN": {"nearest_site_of_the_clean_cell_A": 1.31, "guest_to_neighbours_A": {"Si": [1.75], "Al": [1.82, 1.99]}, "guest_Voronoi_volume_A3": 11.2, "largest_move_of_the_host_A": 0.56, "guest_Bader_charge_e": -1.81, "segregation_energy_eV": -0.76}}], "lowest_form": {"segregation_energy_eV": {"r²SCAN": -1.54, "PBEsol": -1.32, "RPBE": -1.28}, "agreement": "The methods agree on the sign. In r²SCAN, PBEsol and RPBE the interface binds the guest. They span 0.26 eV, or 17% of the largest."}, "cohesion": {"method": "The cell is parted between its two materials by 13 Å of vacuum, with a dipole correction, and relaxed. The change in the work of separation is the guest's energy on the faces less that in its lowest form at the interface (Rice and Wang's measure), so a positive one strengthens it and a negative one embrittles it. This is ideal brittle parting, with no plasticity, and it matters only as far as the guest gathers there. r²SCAN relaxed 4 of the potential's forms on the faces. The two materials stay joined at the cell's second interface.", "lab_check": "This sort missed its lab check, of the sign of a guest's effect on adhesion. With the guest in the lowest form that counted on either face, r²SCAN (in some cases r²SCAN+rVV10) had the right sign in 12 of 13 cases where it lowers a measured adhesion, and in 6 of 11 where it raises one (3 of 11 before we found values on oxides' faces unsound, and stopped counting them). With the guest kept on the wire's face those were 9 of 13 and 9 of 11. Most of the measurements are loose, and a bare face can be far more reactive than a real one.", "doubts": ["Some of these results are doubtful; see the notes after them."], "with_the_guest_on_the_face_of_the_wire": {"form": "added, 0.8 Å beyond the outermost plane of the face of Al3Sc", "r²SCAN": {"guest_to_neighbours_A": {"Al": [1.82, 1.82], "Sc": [2.03]}, "largest_move_of_the_host_A": 0.13, "guest_Bader_charge_e": -1.7, "change_in_work_function_eV": -0.03, "segregation_energy_eV": -1.64}, "change_in_work_of_separation_eV_per_guest": {"r²SCAN": -0.1, "PBEsol": -0.26, "RPBE": -0.28}, "at_this_coverage": {"r²SCAN": {"J_m2": -0.01, "percent_of_the_clean_work": -0.6}}, "agreement": "The methods agree on the sign. In r²SCAN, PBEsol and RPBE it lowers the work of separation of the interface. They span 0.18 eV, or 64% of the largest."}, "with_the_guest_on_the_face_of_the_other_material": {"form": "added, 1.2 Å beyond the outermost plane of the face of SiC", "r²SCAN": {"guest_to_neighbours_A": {"Si": [1.77, 1.77], "C": [2.4, 2.8, 2.81]}, "largest_move_of_the_host_A": 0.31, "guest_Bader_charge_e": -1.6, "change_in_work_function_eV": 0.0, "segregation_energy_eV": -0.48}, "change_in_work_of_separation_eV_per_guest": {"r²SCAN": 1.06, "PBEsol": 0.47, "RPBE": 0.57}, "at_this_coverage": {"r²SCAN": {"J_m2": 0.15, "percent_of_the_clean_work": 6.0}}, "agreement": "The methods agree on the sign. In r²SCAN, PBEsol and RPBE it raises the work of this parting, which isn't the easiest. They span 0.59 eV, or 56% of the largest."}, "notes_on_the_results": {"doubts": ["In r²SCAN, PBEsol and RPBE, on the faces, the cell without the guest is magnetic, and the guest can change its moments.", "The clean Al3Sc parts more easily within itself, so this isn't where the joint would break, and its own atoms may also gain by staying on the other face."]}}, "structure": {"about": "The lowest form at the interface, relaxed in r²SCAN, in Å, from the guest outwards. The interface is normal to z.", "cell": [[11.558, 0.0, 0.0], [-5.779, 10.01, 0.0], [-5.779, 3.337, 24.418]], "atoms": "O 0.00 0.00 0.00; Si 0.16 -0.20 1.70; Al 1.29 0.77 -1.12; Al -1.67 0.71 -0.87; Sc -0.13 -1.92 -0.99; C -1.60 0.25 2.20; C 1.53 1.02 2.16; C 0.59 -2.02 2.09; Si -2.01 2.05 1.54; Al -0.18 3.19 -0.99; Si 1.06 2.81 1.51; Al -0.21 -0.17 -3.36; Si -2.94 -1.07 1.55; Al 2.75 -2.03 -1.01; Al -3.12 -1.70 -0.91; Si 3.35 0.51 1.54; Si -0.76 -3.37 1.50; Si 2.42 -2.50 1.51; C -0.70 3.34 2.15; Al 3.99 0.59 -0.91; Al 1.23 2.38 -3.34; Sc 2.66 -0.22 -3.36; Sc 2.63 3.28 -0.92; Al -1.64 2.36 -3.30; C -2.51 -2.87 2.17; Si -1.61 0.27 4.09; Si 1.54 1.03 4.06; Al 1.25 -2.71 -3.35; Sc -3.15 3.08 -0.89; C 3.75 -1.26 2.20; Sc -3.11 -0.11 -3.30; Al -1.64 -2.64 -3.33; Si 0.62 -2.05 4.04; Al -1.64 -4.26 -0.97; Al 1.28 -4.45 -0.96; Al -4.73 0.69 -0.97; C -0.25 1.54 4.67; C -1.15 -1.54 4.65; C -3.79 2.60 2.10; C 1.96 -0.78 4.66; C 2.44 4.07 2.10; C -4.67 -0.52 2.19; Si -0.68 3.34 4.05; Si -5.09 1.26 1.53; Si -1.17 5.17 1.53; Si -2.49 -2.84 4.05; C 2.84 -4.30 2.16; Si 3.75 -1.28 4.06; Al 4.07 2.35 -3.29; C -3.37 0.79 4.66; Sc -0.23 1.53 -5.68; Al 1.22 -0.99 -5.71; C 2.87 2.30 4.65; Sc 5.57 -1.83 -1.21; Al 4.13 -2.69 -3.41; Si 5.53 -1.79 1.49; Al -1.66 -0.97 -5.71; Al -4.57 2.35 -3.30; Si -3.79 2.59 4.03; C 1.08 -3.84 4.63; Sc -0.22 -5.16 -3.35; Al 4.24 -4.39 -0.93; Si -4.69 -0.51 4.06; Si 2.43 4.08 4.03; Si -4.25 4.45 1.51; Al 2.66 1.52 -5.72; Al 5.53 -0.14 -3.40; C -2.46 3.86 4.64; C 0.66 4.61 4.65; Si 2.87 -4.34 4.05; Al -3.12 1.53 -5.69; Al -0.22 -3.49 -5.72; Al 2.69 -5.20 -3.29; C -4.25 -2.31 4.67; Si -0.24 1.54 6.56; Si -1.13 -1.54 6.55; Si 1.97 -0.79 6.55; Al -6.11 3.16 -0.96; C 4.20 -3.08 4.67; Al 1.23 4.03 -5.71; Al 4.11 -0.99 -5.74; Al -1.67 4.01 -5.71; C 0.20 -0.26 7.17; Sc 2.67 -3.51 -5.70; C 5.96 -3.61 2.19; Si -3.37 0.79 6.56; C -6.87 1.79 2.16; Si 2.87 2.31 6.55; Si 1.09 -3.85 6.53; C -2.02 2.05 7.17; C 1.09 2.82 7.17; C -2.92 -1.01 7.15; C -5.57 3.08 4.63; C 3.30 0.49 7.15; C -0.68 -3.33 7.12; C 2.44 -2.58 7.14; C -6.47 -0.01 4.67; Si -2.47 3.85 6.54; Si 0.66 4.62 6.55; C -6.03 4.88 2.14; Si 5.98 -3.60 4.06; Sc 5.54 1.54 -5.68; Al 4.10 4.02 -5.71; Si -4.25 -2.31 6.55; Al 1.22 0.71 -8.06; Si -6.89 1.79 4.05; Si -7.29 3.56 1.50; Al 7.04 -2.63 -3.41; Al -1.67 0.68 -8.06; Al 7.09 -4.19 -0.98; Sc -0.22 -1.82 -8.10; Sc 5.61 -5.14 -3.36; Al -4.56 4.01 -5.71; Si 4.21 -3.08 6.55; Al -0.24 3.19 -8.06; Al 2.66 -1.80 -8.07; Al 5.57 -3.49 -5.74; Si -6.03 4.88 4.04; Al -3.11 -1.82 -8.07; C -1.11 5.13 7.15; Si 7.71 -4.14 1.53; C -5.16 1.28 7.14; Si 0.24 -0.28 9.07; Al 4.12 0.71 -8.07; Al 7.01 -0.97 -5.73; Sc 2.67 3.21 -8.10; Si -5.58 3.08 6.53; Si -6.47 -0.01 6.55; Al 1.22 -4.31 -8.07; C 5.54 -1.80 7.18; Sc -3.13 3.19 -8.10; Al -4.55 0.68 -8.06; Al -1.68 -4.31 -8.07; C -4.24 4.35 7.12; Si -2.05 2.03 9.07; Si -2.88 -1.06 9.04; Si 1.09 2.85 9.07; Si 3.32 0.55 9.04; Si -0.64 -3.36 9.03; Si 2.44 -2.60 9.04; C -1.55 0.21 9.72; C 0.71 -2.08 9.61; C 1.56 1.07 9.72; Sc 5.55 -1.81 -8.11; Al 4.09 -4.31 -8.08; C -2.42 -2.81 9.61; C -0.73 3.33 9.72; Al -0.18 -0.14 -10.40; Al 8.47 -5.14 -3.33; Si -1.17 5.12 9.04; Si -5.16 1.29 9.04; C 3.76 -1.33 9.73; Al -6.01 3.19 -8.07; C -7.81 5.38 4.64; C -3.84 2.52 9.61; Al 1.18 2.41 -10.40; Sc 8.47 -3.48 -5.70; Al -1.71 2.32 -10.40; Sc 2.70 -0.06 -10.45; C -4.72 -0.50 9.73; C -7.37 3.59 7.12; Al 1.23 -2.62 -10.46; Si -4.28 4.33 9.03; Sc -3.08 -0.22 -10.45; Al -1.66 -2.69 -10.46; Si -6.02 -1.80 9.08; Al 4.05 -2.63 -10.40; C -2.91 5.60 9.61; Al 4.13 2.41 -10.46; Al 6.98 -4.32 -8.07; Si -7.80 5.39 6.53; Sc -0.24 -5.14 -10.42; Al -4.56 2.33 -10.46; Al -0.42 -0.02 11.73; Al 5.58 -0.10 -10.39; Sc 2.57 -0.17 11.63; Al 0.95 -2.53 11.61; Al 2.60 -5.13 -10.46; C 6.02 -3.57 9.73; Al 1.20 2.16 11.73; C -6.95 1.82 9.61; Sc -3.12 -0.05 11.63; Al -1.50 2.47 11.73; Al -1.95 -2.78 11.64; Si -7.36 3.63 9.03; C -6.02 4.87 9.55; Al 4.06 -2.48 11.62; Sc -0.17 4.82 11.63; Al -4.35 2.54 11.61; Al 7.01 -2.68 -10.40; Al -4.69 -2.75 11.62; Sc 5.45 -5.14 -10.45; Al -5.87 -0.18 11.62; Al -3.13 5.17 11.64; C -9.57 5.92 7.14; Al -7.20 2.22 11.64; C -9.14 4.16 9.61; Sc -6.02 4.87 11.74; Al 8.40 -5.13 -10.47; Si -9.55 5.92 9.04; Al -8.87 4.59 11.61"}, "run_times": ["relaxations with the learned potential PET-MAD, which propose the guest's sites, 4 runs (108 to 200 atoms): 140 to 353 s each on 16 vCPUs (AMD EPYC, Intel Xeon).", "r²SCAN relaxation, 13 runs (108 to 201 atoms): 58 to 704 s each on 8 vCPUs (AMD EPYC, Intel Xeon).", "r²SCAN single point, with a search for lower electronic states, in the DFT code, 3 runs (108 to 109 atoms): 312 to 493 s each on 8 vCPUs (AMD EPYC).", "PBEsol stresses of the perfect crystal, for its lattice, in the DFT code (4 atoms): 5 s on 16 vCPUs (AMD EPYC).", "PBEsol single point, with a search for lower electronic states, in the DFT code, 2 runs (108 to 109 atoms): 144 to 146 s each on 8 vCPUs (AMD EPYC).", "RPBE stresses of the perfect crystal, for its lattice, in the DFT code (4 atoms): 5 s on 16 vCPUs (AMD EPYC).", "RPBE single point, with a search for lower electronic states, in the DFT code, 2 runs (108 to 109 atoms): 130 to 171 s each on 8 vCPUs (AMD EPYC).", "r²SCAN single point, with a search for lower electronic states, in the DFT code, 7 runs (200 to 201 atoms): 536 to 1,377 s each on 16 vCPUs (AMD EPYC, AMD EPYC 9755).", "PBEsol single point, with a search for lower electronic states, in the DFT code, 2 runs (200 to 201 atoms): 557 to 566 s each on 16 vCPUs (Intel Xeon).", "RPBE single point, with a search for lower electronic states, in the DFT code, 2 runs (200 to 201 atoms): 358 to 421 s each on 16 vCPUs (AMD EPYC, Intel Xeon).", "r²SCAN relaxation, 10 runs (200 to 201 atoms): 355 to 1,163 s each on 16 vCPUs (AMD EPYC, Intel Xeon).", "r²SCAN single point, with a search for lower electronic states, in the DFT code, 8 runs (200 to 201 atoms): 549 to 2,317 s each on 32 vCPUs (AMD EPYC, AMD EPYC 9755, Intel Xeon).", "PBEsol single point, with a search for lower electronic states, in the DFT code, 4 runs (200 to 201 atoms): 26 to 69 s each on one H100.", "RPBE single point, with a search for lower electronic states, in the DFT code, 4 runs (200 to 201 atoms): 29 to 99 s each on one H100."]}